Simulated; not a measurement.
{"subject": "a clean grain boundary", "material": "Al (fcc)", "boundary": "Σ3 (331)/(5 5 11)[1-10] asymmetric tilt boundary", "method": "Plane-wave PAW DFT in our DFT code, at 0 K, without vibrations or spin–orbit coupling. The cell is a periodic bicrystal of 99 atoms, with two equivalent boundaries about 15 Å apart. r²SCAN relaxed its atoms (to 0.01 eV/Å, from a shaken start in place of the program's test for saddles) and its third vector, with the other two held at r²SCAN's bulk lattice. The boundary's energy is the bicrystal's excess over the perfect crystal, on the same k-points in the plane. The work of separation is the energy to part one boundary into two faces in the same repeat, so it has no plastic work and no larger reconstruction. The faces are as the cut leaves them, and may keep part of the boundary. r²SCAN relaxed the faces on a coarser mesh, and their energy is on the bicrystal's. The values in PBEsol and RPBE are single points on r²SCAN's structures, scaled evenly to each method's own bulk volume. The bicrystal's mesh has 64 k-points, a Gaussian smearing of 0.15 eV is extrapolated to none, and the smooth cutoff's middle is 450 eV in r²SCAN, 450 eV in PBEsol and 450 eV in RPBE. The search for lower electronic states was on for these energies.", "search": "Potentials only proposed the structures. 1,751 trials, many with annealing, varied the grains' slide and the boundary's number of atoms, in repeats of up to 2 coincidence cells. Most ran on the learned potential NEP89, and the learned potential PET-MAD ranked the best. The first two searches, which were independent, ended on the same energy. r²SCAN relaxed 5 candidates, and this is the lowest that ended soundly, or the simplest within 0.003 J/m² plus 0.7% of it. The cut is the weakest that the potential found among 66 flat and wavy ones, with the two weakest compared in r²SCAN.", "lab_check": "This sort missed its lab check, of clean boundaries in metals. The median of three of our higher-energy boundaries stood for a polycrystal. The energies were measured hot, and ours are at 0 K. Works of separation are unchecked.", "our_tests": "These are of samples from all our crystals. Of 62 boundaries searched again, about three times as long and from other seeds, 4 fell by 3 to 5% in energy and no other by over 1%. In 30, grains 1.7 times as thick changed the energy by 1.3% on average (at most 6.5%), and the excess volume by 0.03 Å (10% of its mean). Relaxing 13 again, with no symmetry and the program's own tolerances and test for saddles, left 12 within 0.5%, while one grain of the other transformed. On six, VASP's r²SCAN was within 3% of our DFT code's in the work of separation, and in the energy within 4%, or 0.003 J/m² for a twin of 0.02.", "geometry": {"disorientation_deg": 60.0, "lower_grain's_directions": {"x": "[1-10]", "y": "[11-6]"}, "r²SCAN_lattice_constants_A": [3.995, 3.995, 3.995], "in_series": ["the misorientation of the (111) twin, on other planes through [1-10], at 22.0° (the plane's inclination to (111))"]}, "boundary_energy_J_m2": {"r²SCAN": 0.278, "PBEsol": 0.232, "RPBE": 0.207}, "work_of_separation_J_m2": {"r²SCAN": 1.93, "PBEsol": 2.05, "RPBE": 1.58}, "agreement": "The methods agree on the sign of the boundary's energy, and span 26% of r²SCAN's value. The methods agree on the sign of the work of separation, and span 24% of r²SCAN's value.", "r²SCAN_plain_faces": {"about": "r²SCAN relaxed the perfect crystal's slab, 14 Å thick or more and in its smallest repeat, at the flat cut on this plane that the potential found weakest. Where the grains' planes differ, it's the mean of their two slabs. The work to those faces is the work of that cleaving less the boundary's energy.", "work_of_cleaving_the_perfect_crystal_J_m2": 2.18, "work_of_separation_to_those_faces_J_m2": 1.9}, "r²SCAN_form": {"about": "A bond joins atoms within 3.41 Å. An atom is disturbed if its nearest shells, of twelve or more atoms, lie, as a root mean square, over a tenth of the shortest bond from their places in either grain. A hole's radius is the distance from its middle to the nearest nucleus. Counts are for one boundary.", "excess_volume_A3_per_A2": 0.2, "repeat_in_coincidence_cells": 1, "repeat's_area_A2": 52.2, "the_boundary's_plane_is": "no mirror or glide plane", "disturbed_atoms_per_nm2": 23.0, "net_bonds_missing_per_nm2": 7.7, "bonds_cut_in_separation_per_nm2": 47.9, "shortest_distances_A": {"bicrystal": {"Al–Al": 2.71}, "bulk": {"Al–Al": 2.82}}, "roomiest_hole's_radius_A": {"bicrystal": 2.14, "bulk": 2.0}}, "r²SCAN_sites": {"about": "The 12 most disturbed of the boundary's unlike sites, and then the bulk's.", "columns": ["element", "height_over_the_boundary_A", "in_each_repeat", "bonds", "shortest_bond_A", "mean_bond_A", "voronoi_volume_A3"], "rows": [["Al", 0.15, 1, 12, 2.8, 2.83, 16.0], ["Al", 1.06, 1, 12, 2.78, 2.83, 16.0], ["Al", 1.97, 1, 12, 2.77, 2.82, 15.9], ["Al", -0.77, 1, 12, 2.79, 2.83, 16.0], ["Al", -1.69, 1, 12, 2.79, 2.83, 15.9], ["Al", 1.13, 1, 11, 2.78, 2.88, 17.6], ["Al", -2.6, 1, 11, 2.74, 2.79, 16.0], ["Al", 0.21, 1, 11, 2.71, 2.82, 16.5], ["Al", 2.88, 1, 11, 2.71, 2.8, 16.2], ["Al", -1.34, 1, 11, 2.81, 2.91, 18.3], ["Al", -0.28, 1, 10, 2.74, 2.84, 17.9], ["Al", -3.35, 1, 11, 2.77, 2.83, 16.7], ["Al", "bulk", null, 12, 2.82, 2.82, 15.9]]}, "r²SCAN_structure": {"about": "The relaxed bicrystal, in Cartesian Å. One boundary lies at z = 15.32, and the other at about -2.", "cell": [[2.825, 0.0, 0.0], [-1.412, 18.469, 0.0], [-1.412, 1.947, 30.642]], "atoms": ["Al 0.71 7.71 0.01", "Al 0.71 15.97 0.81", "Al 0.71 3.78 0.91", "Al -0.71 9.93 0.91", "Al 0.71 12.19 1.67", "Al -0.71 18.30 1.78", "Al 2.12 6.03 1.84", "Al -0.71 14.42 2.62", "Al 2.12 2.12 2.72", "Al 0.71 8.28 2.74", "Al 0.71 16.69 3.58", "Al -0.71 10.56 3.61", "Al 0.71 4.39 3.65", "Al 0.71 12.81 4.47", "Al 0.71 0.49 4.53", "Al 2.12 6.65 4.57", "Al -0.71 15.07 5.40", "Al 0.71 8.92 5.46", "Al 2.12 2.76 5.48", "Al -0.71 11.19 6.34", "Al 0.71 17.33 6.35", "Al 0.71 5.02 6.40", "Al 0.71 13.45 7.24", "Al 0.71 1.14 7.29", "Al -0.71 7.28 7.30", "Al -0.71 15.71 8.16", "Al 0.71 9.55 8.18", "Al 2.12 3.40 8.24", "Al -0.71 11.82 9.07", "Al 0.71 17.98 9.11", "Al 0.71 5.66 9.17", "Al 0.71 14.08 9.99", "Al -0.71 7.91 10.03", "Al 0.71 1.78 10.06", "Al 0.71 10.19 10.90", "Al -0.71 16.34 10.92", "Al -0.71 4.05 11.02", "Al -0.71 12.44 11.80", "Al 0.71 18.63 11.86", "Al 0.71 6.28 11.97", "Al 0.71 14.69 12.73", "Al -0.71 8.54 12.73", "Al 0.71 2.49 12.83", "Al 0.71 10.76 13.63", "Al -0.71 16.95 13.64", "Al -0.71 4.92 13.98", "Al -0.71 12.99 14.55", "Al 0.71 19.23 14.57", "Al 0.71 8.10 15.04", "Al 0.71 15.24 15.47", "Al 0.71 3.03 15.53", "Al -0.71 10.44 16.02", "Al -0.71 17.49 16.38", "Al 0.71 5.70 16.45", "Al 0.71 12.74 16.97", "Al -0.71 1.26 17.29", "Al -0.71 8.03 17.47", "Al -0.71 15.02 17.90", "Al 0.71 3.49 18.20", "Al 0.71 10.34 18.45", "Al 0.71 17.28 18.81", "Al -0.71 5.74 19.00", "Al -0.71 12.62 19.40", "Al -0.71 19.55 19.72", "Al 0.71 7.99 19.95", "Al 0.71 14.89 20.33", "Al -0.71 3.36 20.62", "Al -0.71 10.25 20.91", "Al -0.71 17.16 21.24", "Al 0.71 5.63 21.49", "Al 0.71 12.52 21.86", "Al -2.12 19.44 22.14", "Al -0.71 7.89 22.42", "Al -0.71 14.78 22.79", "Al 0.71 3.25 23.05", "Al 0.71 10.16 23.37", "Al -2.12 17.06 23.66", "Al -0.71 5.52 23.95", "Al -0.71 12.43 24.33", "Al -0.71 19.34 24.56", "Al 0.71 7.79 24.88", "Al -2.12 14.68 25.28", "Al -0.71 3.13 25.47", "Al -0.71 10.08 25.83", "Al -0.71 16.92 26.08", "Al 0.71 5.40 26.38", "Al 0.71 12.38 26.81", "Al -2.12 19.15 26.99", "Al -0.71 7.67 27.31", "Al -0.71 14.72 27.83", "Al 0.71 2.93 27.91", "Al 0.71 9.97 28.26", "Al -0.71 17.39 28.76", "Al -0.71 5.18 28.81", "Al -0.71 12.31 29.24", "Al -2.12 19.66 29.71", "Al 0.71 7.43 29.73", "Al -2.12 15.49 30.30", "Al 0.71 3.46 30.64"]}, "run_times": ["search for the boundary's low forms, on the learned potential NEP89 (in LAMMPS) and the learned potential PET-MAD, 2 runs: 573 to 923 s each on 16 vCPUs (AMD EPYC).", "r²SCAN relaxation of the bulk, in our DFT code (1 atoms): 8 s on 16 vCPUs (AMD EPYC).", "r²SCAN relaxation of one form of the boundary, with single points of it and of the perfect crystal, in our DFT code, 5 runs (97 to 105 atoms): 129 to 339 s each on 16 vCPUs (AMD EPYC, AMD EPYC 9R45, Intel Xeon 6975P-C).", "r²SCAN single points of the bicrystal and the perfect crystal, in our DFT code (99 atoms): 703 s on 16 vCPUs (AMD EPYC).", "search for the weakest cut, on the learned potential PET-MAD (99 atoms): 94 s on 16 vCPUs (AMD EPYC).", "r²SCAN relaxation and single point of the cleaved cell, in our DFT code, 2 runs (99 atoms): 283 to 402 s each on 32 vCPUs (Intel Xeon).", "PBEsol relaxation of the bulk, in our DFT code (1 atoms): 8 s on 16 vCPUs (AMD EPYC).", "PBEsol single points of the bicrystal and the perfect crystal, in our DFT code (99 atoms): 381 s on 16 vCPUs (AMD EPYC).", "PBEsol single point of the cleaved cell, in our DFT code (99 atoms): 142 s on 32 vCPUs (Intel Xeon).", "RPBE relaxation of the bulk, in our DFT code (1 atoms): 9 s on 16 vCPUs (AMD EPYC).", "RPBE single points of the bicrystal and the perfect crystal, in our DFT code (99 atoms): 968 s on 16 vCPUs (Intel Xeon).", "RPBE single point of the cleaved cell, in our DFT code (99 atoms): 160 s on 32 vCPUs (Intel Xeon).", "search for the perfect crystal's weakest flat cut, on the learned potential PET-MAD (16 atoms): 27 s on 8 vCPUs (AMD EPYC).", "r²SCAN relaxation and single point of the cleaved cell, in our DFT code (16 atoms): 132 s on 8 vCPUs (Intel Xeon).", "r²SCAN relaxation and single point of the cleaved cell, in our DFT code (46 atoms): 154 s on 16 vCPUs (Intel Xeon)."]}